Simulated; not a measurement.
{"formula": "Cu2CdGeTe4", "space_group": "I-42m", "property": "point defect", "of": {"defect": "N on Te's site"}, "method": {"name": "r²SCAN+rVV10 supercell at one k-point, searched from several starting structures in PBEsol, corrected for its size, and set against HSE06's band edges", "program": "VASP 6.6.1, with our DFT code for the band edges and the permittivity, and pydefect 0.10.1 for the correction", "known_error": "Twenty-four acceptors' levels were 0.26 eV from measured ones on average, and mostly too deep; formation energies were 0.5 eV off for Schottky and Frenkel pairs, nearly all in halides, and a like calculation of neutral oxygen vacancies was 0.8 eV off."}, "notes": ["N₂ is taken as no richer than at 1000 K and 1 bar, and all else is at 0 K.", "Only the nearest neighbours are listed, so longer bonds may be left out.", "The remaining notes are on the crystal's structure and ground state.", "r²SCAN+rVV10 puts Cu's and Ag's filled d levels too high, so such a compound's gap is typically 0.6 to 1.1 eV too narrow, and can close.", "With spin–orbit coupling a gap in r²SCAN+rVV10 is usually too narrow, so it needn't be nearer the real one than the gap without."], "caution": "Some of these results are doubtful; see the notes after them.", "values": {"host_band_gap_eV": 0.68, "stable_charges": [0, -1], "transition_levels": [{"charges": "0/-1", "above_valence_band_eV": 0.04, "below_conduction_band_eV": 0.65, "kind": "shallow acceptor"}], "formation_energy_with_fermi_level_at_valence_band_top_eV": {"0": 3.11, "-1": 3.15}, "formation_energy_with_fermi_level_in_mid_gap_eV": 2.81, "growth_for_these_energies": {"favours_the_defect": "most", "chemical_potentials_from_elements_at_0_K_eV": {"N": -1.03, "Te": -0.14}, "in_equilibrium_with": ["the phases into which the crystal would decompose, in its place", "elemental Ge", "N₂ gas at 1000 K and 1 bar", "solid CdTe from the Materials Project", "solid Cu₃GeTe₄ (structure by analogy)"]}}, "structure": {"cell": {"a": 6.151, "c": 11.914}, "sites": [["Cu", "4d", 0, 0.5, 0.25], ["Cd", "2a", 0, 0, 0], ["Ge", "2b", 0, 0, 0.5], ["Te", "8i", 0.2359, 0.2359, 0.3623]], "relaxed_in": "r²SCAN+rVV10", "starting_structure": "a calculated one from the Materials Project"}, "ground_state": {"method": "r²SCAN+rVV10", "program": "our DFT code", "energy_above_hull_meV_per_atom": 13, "magnetic_order": "none"}, "notes_on_the_results": {"notes": ["Charges from +1 to −1 were calculated, in a supercell of 48 atoms whose images lie 11.4 Å apart. There, at one mean-value k-point, away from Γ, VASP relaxed six defect structures with PBEsol, and then, with r²SCAN+rVV10, the best at each charge that the defect held. A relaxation stops, often at its first step in the second functional, once it is predicted to gain under 4 meV more in the first or 8 meV in the second, and that gain is counted. One that runs out of steps may have up to 50 meV left. The size correction (after Kumagai and Oba) uses a static permittivity of 13.0 to 13.9 by axis, from our DFT code's perturbation theory with r²SCAN. That functional gives this crystal a direct gap of only 0.22 eV, so the permittivity is a rough one, from a coarse k-mesh that avoids the points of high symmetry.", "Aligned by the mean electrostatic potential, HSE06's valence-band top lies 0.39 eV below r²SCAN+rVV10's, and its conduction-band bottom 0.13 eV above r²SCAN+rVV10's, whose gap is 0.17 eV with the supercell's settings. Spin–orbit coupling is left out, and may narrow that gap by up to a few tenths of an eV. Unless it is said below, a deep level stays put while those edges move, so its depth changes by that edge's shift.", "The level (0/−1) is shallow: no deeper state of its hole was found by a search that began in PBEsol, and a hydrogen-like model with a calculated band mass of 0.49 free-electron masses binds it by roughly 0.037 eV.", "At a charge of −1, it has 1 Ge at 1.86 Å, 2 Cu at 1.95 Å and 1 Cd at 2.26 Å, where Te had 2 Cu at 2.56 Å, 1 Ge at 2.63 Å and 1 Cd at 2.82 Å, and lies 0.3 Å off the site, and 2 Cu atoms have moved 0.8 Å towards the defect's site.", "These energies put the crystal 13 meV per atom above its competing phases of other formulas, which is within the functional's error, so it is taken as level with them, which narrows the chemical potentials' range or fixes them."]}, "run_times": {"this_property": ["Our DFT code, r²SCAN single point, 2 runs (8 atoms): 18 s (75 k-points) and 19 s (200 k-points) on 4 vCPUs (Intel Xeon).", "Our DFT code, r²SCAN single point with band energies, 5 runs (8 atoms): from 10 s (5×5×5 k-mesh, bands at 7 k-points) to 24 s (75 k-points, bands at 4 k-points) on 4 vCPUs, summing to 88 s.", "Our DFT code, HSE06 single point with band energies, 2 runs (8 atoms, 75 k-points): 49 s (bands at 3 k-points) and 61 s (bands at 1 k-point) on 16 vCPUs.", "Our DFT code, HSE06 single point (8 atoms, 75 k-points): 29 s on 16 vCPUs (AMD EPYC).", "Our DFT code, r²SCAN DFPT permittivity and Born charges with their ground state (8 atoms, 32 k-points): 5.6 min on 4 vCPUs (AMD EPYC 9R45).", "Our DFT code, r²SCAN DFPT Γ-point phonons with their ground state (8 atoms, 32 k-points): 66 min on 4 vCPUs (AMD EPYC 7R43).", "pydefect, finite-size charge corrections, 5 runs: 2 s each on 4 vCPUs (Intel Xeon), summing to 10 s.", "Its runs, timed or not, include those on the perfect crystal, and any on an element, but not those behind its hull of competing phases."]}}